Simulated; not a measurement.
{"formula": "CaY", "space_group": "P3m1", "property": "a calculation that gave no result", "of": {"calculation": "magnetocrystalline anisotropy", "settings": {"functional": "r2SCAN", "self-consistent": false}}, "method": {"name": "magnetocrystalline anisotropy, for the crystal as relaxed in r²SCAN", "program": "dft"}, "notes": ["The remaining notes are on the crystal's structure and ground state.", "r²SCAN can give a metal moments that are too large, or that the real one lacks, and can choose the wrong order."], "caution": "The crystal's structure or ground state is in some doubt; see the notes after the results.", "structure": {"cell": {"a": 3.738, "c": 12.494}, "sites": [["Ca", "1a", 0, 0, 0], ["Ca", "1b", "1/3", "2/3", 0.2687], ["Y", "1a", 0, 0, 0.5237], ["Y", "1c", "2/3", "1/3", 0.7485]], "relaxed_in": "r²SCAN", "starting_structure": "a calculated one from the Alexandria database"}, "ground_state": {"method": "r²SCAN", "program": "dft", "energy_above_hull_meV_per_atom": 58, "magnetic_order": "antiferromagnetic", "kind_of_order_is_decided_in_this_method": false}, "notes_on_the_results": {"notes": ["The anisotropy is not settled, since the spins' response to spin–orbit coupling could not be solved.", "The remaining notes are on the crystal's structure and ground state.", "Another structure of this formula, one from Alexandria in space group R-3m, lies 13 meV per atom below the crystal.", "The magnetic order is undecided, since the lowest states are too close to rank with confidence."]}, "run_times": {"this_calculation": ["r²SCAN single point with force-theorem magnetic anisotropy, stopped by an error (8 atoms, 200 k-points, spin-polarised): 2.9 min on 16 vCPUs (Intel Xeon)."]}}